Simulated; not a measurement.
{"formula": "NdCo4B4", "space_group": "P4_2/n", "property": "orbital make-up of the electronic states", "method": {"name": "r²SCAN, with Löwdin's projections of the states", "program": "our DFT code", "known_error": "In our tests on 61 crystals, our DFT code and VASP agreed within 0.05 eV on a centre and 1 point on a share nine times in ten, but another choice of orbitals often changes a share by 10 to 60% of itself, and typically moves a centre by 0.1 eV, or by 0.3 for an early metal's d and 0.7 for a metal's p."}, "notes": ["Our DFT code projects the states on free atoms' orbitals, made orthogonal by Löwdin's method, and our own script averages over energy, so counts and shares are approximate.", "A shell's centre is the mean energy of the middle 80% of its filled states, over all its element's atoms, and its marks are the means around their 10% and 90% points. Its count includes its share of the bonds, so a formally empty shell has one too.", "Energies are from the Fermi level, and states are counted down to −12 eV, or −17 for Nd 5d and B 2p. A shell may have gaps between its marks, so its centre is a mean and needn't be a level. Weight in a distant band can pull a mark far out, and the centre too.", "Densities of states are of both spins, and are converged to about 5%, except beside narrow peaks and in dips. Those at the Fermi level are averaged over about 0.1 eV, so beside a steep edge they take in its tail.", "The rest of the states lies in shells that aren't named, such as most elements' outer s, or in no orbital, as between the atoms. Most metals' empty p shells aren't projected on, so their neighbours' counts and shares take in part of that weight.", "The d shell of Nd is wide enough to take in part of the neighbours' states, so its weight in the filled states and at the Fermi level can be too high.", "The remaining notes are on the crystal's structure and ground state.", "Nd is calculated as trivalent, with its 4f electrons held in the core, so their moment and levels are left out. Its PAW file is pslibrary's, regenerated with an added f projector that was set by agreement with VASP."], "caution": "The crystal's structure or ground state is in some doubt; see the notes after the results.", "values": {"filled_shells": {"Nd 5d": {"electrons_per_atom": 2.2, "centre_eV": -3.7, "lower_mark_eV": -9.1, "upper_mark_eV": -0.8}, "Co 3d": {"electrons_per_atom": 7.8, "centre_eV": -2.45, "lower_mark_eV": -4.9, "upper_mark_eV": -0.8}, "B 2p": {"electrons_per_atom": 2.6, "centre_eV": -4.4, "lower_mark_eV": -7.9, "upper_mark_eV": -2.0}}, "states_at_the_fermi_level_per_eV_per_atom": 0.42, "mean_states_per_eV_per_atom_in_ranges_from_the_fermi_level": {"−1.5 to 0 eV": 0.77, "−0.3 to 0 eV": 0.45, "0 to 0.3 eV": 0.44, "0 to 1.5 eV": 0.5}, "shares_at_the_fermi_level_percent": {"Co 3d": 72, "B 2p": 14, "Nd 5d": 9, "the rest": 5}, "states_at_the_fermi_level_per_eV_per_atom_of_its_element": {"Nd 5d": 0.34, "Co 3d": 0.68, "B 2p": 0.13}}, "structure": {"origin_choice": 2, "cell": {"a": 7.038, "c": 3.764}, "sites": [["Nd", "2a", 0.25, 0.25, 0.25], ["Co", "8g", 0.1085, 0.6355, 0.1451], ["B", "8g", 0.0463, 0.9121, 0.1477]], "relaxed_in": "r²SCAN", "starting_structure": "a measured one from the Crystallography Open Database"}, "ground_state": {"method": "r²SCAN", "program": "our DFT code", "energy_above_hull_meV_per_atom": 0, "magnetic_order_without_4f_moments": "antiferromagnetic", "kind_of_order_is_decided_in_this_method": false}, "notes_on_the_results": {"notes": ["Within 1.5 eV of the Fermi level the density of states, per eV and atom and averaged over about 0.1 eV, is highest (1.34) at −1.45 eV. Within 1.5 eV of the Fermi level it is lowest (0.32) at +1.40 eV.", "The remaining notes are on the crystal's structure and ground state.", "Learned potentials relaxed some other structures of this formula and put them higher, and DFT didn't calculate them, so one may still be lower.", "The magnetic order is undecided, since the lowest states are too close to rank with confidence. DFT often gives a metal weak moments, outside its 4f shells, that the real one lacks, so this one's may not be real."]}, "run_times": {"this_property": ["Our DFT code, r²SCAN single point with density of states (36 atoms, 6×6×6 k-mesh, 11×11×11 k-mesh for the density of states, spin-polarised): 7.1 min on 16 vCPUs (AMD EPYC)."]}}